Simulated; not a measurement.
{"formula": "KFe2Mo2O10H3", "space_group": "C2/m", "property": "band gap and magnetic moments under pressure", "method": {"name": "r²SCAN+U (U = 2.5 eV on Fe and 2.7 eV on Mo), from cells of slightly less and more volume with the shape and atoms relaxed, at 0 K", "program": "dft", "known_error": "In our tests of r²SCAN on nine mostly stiff crystals without moments, the gap's dE/d ln V was on average 1.0 eV from the measured one and its dE/dP 7 meV per GPa, though a soft crystal's error per GPa can be many times that, and those tests say nothing of a magnet's slopes."}, "notes": ["The remaining notes are on the crystal's structure and ground state.", "In our tests on oxides, the gap in r²SCAN with a U missed measured ones by 0.5 eV on average, and was about as often too wide as too narrow.", "r²SCAN+U can choose the wrong magnetic order, or give one to a crystal that really has none."], "caution": "Some of these results are doubtful; see the notes after them.", "structure": {"cell": {"a": 9.557, "b": 6.645, "c": 7.829, "beta": 116.21}, "sites": [["K", "2a", 0, 0, 0], ["Fe", "4f", 0.25, 0.25, 0.5], ["Mo", "4i", 0.4203, 0, 0.2182], ["O", "4i", 0.1423, 0, 0.5751], ["O", "4i", 0.2825, 0, 0.9817], ["O", "4i", 0.3189, 0, 0.366], ["O", "8j", 0.0395, 0.2832, 0.2634], ["H", "2c", 0, 0, 0.5], ["H", "4i", 0.177, 0, 0.7124]], "relaxed_in": "r²SCAN+U (U = 2.5 eV on Fe and 2.7 eV on Mo)", "starting_structure": "a calculated one from the Materials Cloud three-dimensional crystals database, as copied in the data set Massive Atomic Diversity"}, "values": {"gap_slope_with_pressure_meV_per_GPa": -36.4, "gap_slope_with_log_volume_eV": 1.83, "least_direct_gap_slope_with_log_volume_eV": 1.68, "log_moment_slope_with_log_volume": 0.04, "hydrostatic_bulk_modulus_GPa": 50.3}, "ground_state": {"method": "r²SCAN+U", "program": "dft", "energy_above_hull_meV_per_atom": 14, "band_gap_eV": 2.21, "magnetic_order": "antiferromagnetic"}, "notes_on_the_results": {"notes": ["With 2% less and more volume (steps of 0.02 in ln V), and the shape and atoms relaxed, in the same magnetic order, the pressure changes by +1.09 and −0.92 GPa, which is a bulk modulus of 50.3 GPa. Each 1% of volume changes a by 0.17%, b by 0.44% and c by 0.37%, and the angles too.", "The r²SCAN+U gap changes by −34 meV when squeezed and by +40 meV when stretched, so dE/d ln V is 1.83 eV and dE/dP is −36.4 meV per GPa.", "The least direct gap changes by −32 meV when squeezed and by +35 meV when stretched, so its dE/d ln V is 1.68 eV and its dE/dP is −33.4 meV per GPa.", "The integral of the spin density's size, which is 0.44 μB per atom, changes by −0.09% when squeezed and by +0.08% when stretched, so d ln m/d ln V is 0.04.", "Its elastic constants didn't settle whether the structure is mechanically stable, and these results are for it with its symmetry kept."]}, "run_times": {"this_property": ["r²SCAN+U relaxation in a fixed cell, 9 runs (18 atoms, 189 k-points, spin-polarised): from 49 s (2 steps) to 3.2 min (6 steps) on 16 vCPUs (AMD EPYC), summing to 18 min.", "r²SCAN+U single point with band energies, 3 runs (18 atoms, 189 k-points, spin-polarised): from 38 s to 55 s (both of those: bands at 94 k-points) on 16 vCPUs (AMD EPYC), summing to 2.5 min.", "Together these used 5.4 vCPU-hours."]}}